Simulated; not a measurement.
{"material": "amorphous SiO₂/largely crystalline HfO₂ with an oxide layer of Be", "family": "dipole layers between amorphous silica and largely crystalline hafnia", "design": {"dopant": "Be", "codopant": null, "share": 50}, "added_cations_1e14_per_cm2": {"Be": 7.26}, "method": "Learned potentials made this structure. NEP89 quenched the two films, and PET-MAD relaxed them, and then, with every mass set to 25 u, melted the middle of the stack at 5000 K, held it at 3200 K for 4.5 ps, cooled it to 1400 K in 9 ps and then to 100 K, and relaxed it. r²SCAN at 500 eV (PAW, Γ point, dipole correction) then relaxed it for up to 12 steps, towards 0.12 eV/Å. Atoms tagged 0 stayed where the potentials put them, and those tagged 2 moved as one body. The undoped stacks' and crystalline oxides' values were calculated beforehand in the DFT code, with the same PAW files. A threshold shift is the vacuum step of a blank, which is the same stack with a layer of HfO₂, less this stack's.", "check_against_measurements": "This method missed its check: for six elements, differences between mean shifts were 0.32 V off, where 0.25 was allowed and predicting no change gives 0.44. That supports a large change's direction, and not its size. The other quantities are unchecked. No measured shift was compared for Be.", "limits": "There is no silicon channel, gate metal or fixed charge, and the layer was put at the interface by hand. The potentials have no explicit long-range electrostatics. PET-MAD's energies favour large dipoles more than r²SCAN's do, so it probably exaggerates differences between layers. The slab's free faces can set its gap. The melt's height is fixed by an assumed volume for each oxide, which the added thickness mostly repeats.", "note": "This is one small glass. Its step scatters from glass to glass by 0.6 to 1.2 V, depending on the layer, so only the mean of many is a prediction. A state's shares are as the DFT code divides it among the atoms, and another division would give other shares.", "zero_of_the_shifts": "The blank only adds HfO₂ to HfO₂, which should shift nothing, yet its vacuum step lies 0.26 ± 0.05 V from that of the stack with no layer, for an unknown cause. So the zero of these shifts is unsure by about that much, and those from the blank were mostly more negative than the measured ones.", "threshold_shift_of_all_cells_V": {"mean": 0.151, "standard_error": 0.078, "cells": 127, "mean_from_the_stack_with_no_layer": 0.411}, "r2SCAN": {"vacuum_step_hafnia_less_silica_eV": -2.38, "slab_gap_eV": 3.257, "highest_filled_state_shares": {"O": 0.95, "Si": 0.03, "Hf": 0.0, "Be": 0.02}, "lowest_empty_state_shares": {"O": 0.43, "Si": 0.0, "Hf": 0.57, "Be": 0.0}, "threshold_shift_V": 1.414, "largest_force_left_eV_per_angstrom": 0.115, "dopants": {"Be": {"effective_coordination_number": 3.07, "oxygen_bond_angstrom": 1.57, "share_of_its_oxygens_on_Si": 0.53, "share_of_its_oxygens_on_Hf": 0.63}}, "Si_O_Si_bridges": 39, "oxygens_on_one_Si": 18, "O_O_bonds": 0}, "HSE06_on_that_structure": {"vacuum_step_hafnia_less_silica_eV": -2.577, "slab_gap_eV": 4.309}, "structure_from_the_learned_potentials": {"cell_angstrom": [10.5, 10.5, 28.0], "elements": "O Si Si Si O O O Si O O O O O O O Si O O Si Si O O Si O O Si O O Si O Si O Si O Si O O O Si O O O O O Si Si O O O Si O O O O Si O O Si O O O O O Si O Si O Si Si Si O O O O Hf O O O Hf Hf O Hf O Hf Hf O O Hf O O O O Hf O O O O Hf Hf O O O Hf O O Hf O O O O Hf O Hf Hf O O Hf Hf Hf O O O O O O O O O Hf O O Hf Hf Hf Hf O O O O Hf O O O O O O Be O Be O O Be Be O Be Be O Be Be O", "tags": "0001010110010101001110110111000101111000000100001001010101111010110001011212121111122222121211121222222211212221121212112122121111212212112221111111111111111111", "positions_angstrom": [[7.743, 0.365, 5.779], [9.655, 6.299, 8.398], [7.18, 1.645, 6.654], [1.621, 7.836, 12.349], [1.966, 5.513, 5.981], [2.353, 3.441, 9.824], [10.245, 7.582, 7.613], [2.451, 9.275, 10.54], [5.63, 2.018, 14.407], [6.762, 8.245, 5.585], [7.498, 1.3, 8.232], [10.198, 3.288, 9.993], [8.402, 5.485, 7.747], [7.856, 10.001, 12.813], [0.429, 5.288, 8.319], [8.013, 4.803, 13.103], [3.124, 0.401, 7.006], [3.268, 7.054, 7.743], [7.146, 2.428, 14.53], [1.749, 2.121, 12.74], [6.667, 5.785, 12.957], [9.973, 4.476, 6.028], [8.769, 8.827, 13.424], [5.667, 0.629, 11.935], [5.882, 6.712, 7.572], [0.713, 8.711, 15.06], [1.019, 8.947, 11.295], [7.372, 10.065, 10.276], [1.796, 0.036, 7.875], [5.55, 1.588, 6.455], [4.544, 6.226, 8.33], [1.127, 6.298, 12.413], [3.195, 3.532, 8.422], [9.461, 6.302, 9.973], [2.062, 5.122, 13.147], [5.941, 8.439, 11.748], [3.562, 5.513, 12.7], [1.057, 1.199, 8.77], [6.973, 10.341, 8.781], [4.412, 6.795, 5.445], [4.245, 4.676, 7.948], [9.366, 8.758, 5.593], [4.045, 2.17, 8.531], [6.641, 6.272, 15.822], [7.913, 9.271, 6.174], [8.308, 4.665, 6.35], [7.144, 5.593, 5.546], [2.264, 9.379, 8.921], [1.17, 1.558, 11.334], [2.872, 6.86, 6.166], [5.365, 10.351, 8.423], [4.79, 6.341, 9.936], [7.734, 9.245, 7.822], [3.079, 7.898, 11.438], [6.051, 6.814, 5.96], [3.389, 1.855, 12.864], [7.751, 3.126, 6.324], [6.669, 9.88, 11.721], [7.952, 1.242, 15.29], [7.411, 3.68, 15.681], [9.28, 7.802, 12.312], [1.903, 3.441, 7.41], [8.896, 5.374, 14.314], [0.908, 4.65, 6.887], [1.534, 3.723, 12.575], [4.155, 0.451, 12.498], [0.64, 10.018, 6.904], [0.274, 8.526, 6.413], [4.538, 0.976, 7.573], [1.04, 2.403, 9.935], [1.712, 7.989, 5.775], [7.717, 3.206, 13.219], [9.439, 5.02, 16.926], [2.111, 5.819, 20.733], [3.785, 5.792, 18.633], [10.084, 2.324, 20.527], [9.968, 9.466, 14.329], [2.112, 9.32, 20.736], [4.391, 1.955, 18.476], [0.103, 5.894, 18.336], [4.134, 9.952, 13.733], [5.795, 4.477, 16.668], [7.157, 9.514, 17.197], [3.577, 9.318, 22.134], [6.242, 0.576, 21.032], [7.357, 2.327, 20.734], [4.829, 5.825, 20.55], [6.242, 7.574, 21.032], [4.814, 8.678, 16.198], [4.872, 0.572, 22.506], [1.423, 9.519, 16.301], [7.688, 4.076, 22.551], [8.309, 8.93, 18.716], [5.717, 4.513, 18.686], [5.76, 2.294, 17.147], [7.354, 9.325, 20.737], [3.058, 1.992, 15.79], [3.577, 2.318, 22.134], [8.834, 2.324, 22.115], [10.126, 7.574, 22.481], [7.686, 0.577, 22.549], [10.083, 5.823, 20.527], [3.576, 5.819, 22.132], [4.829, 9.324, 20.551], [8.606, 2.697, 17.71], [10.402, 2.091, 18.358], [2.429, 7.568, 22.55], [0.84, 2.494, 16.623], [2.429, 4.069, 22.55], [4.873, 7.57, 22.507], [0.998, 0.569, 21.015], [1.944, 5.649, 17.593], [7.456, 1.048, 17.194], [0.997, 4.069, 21.012], [3.348, 3.66, 18.217], [2.429, 0.568, 22.555], [2.395, 3.97, 16.312], [8.834, 5.823, 22.114], [8.75, 6.644, 15.807], [9.033, 7.33, 17.891], [10.128, 4.07, 22.483], [6.075, 0.529, 18.926], [10.125, 0.574, 22.482], [4.873, 4.072, 22.508], [0.915, 7.722, 18.942], [4.83, 2.326, 20.551], [4.481, 6.098, 16.869], [3.559, 7.904, 18.587], [2.001, 9.301, 18.193], [0.524, 3.976, 18.971], [2.112, 2.318, 20.736], [5.188, 9.156, 18.107], [0.997, 7.57, 21.012], [8.833, 9.323, 22.114], [4.907, 6.736, 11.903], [7.356, 5.824, 20.735], [3.633, 0.102, 18.164], [9.04, 0.318, 18.327], [7.687, 7.573, 22.549], [6.242, 4.074, 21.033], [10.082, 9.324, 20.527], [5.082, 7.416, 14.164], [1.103, 0.507, 18.917], [8.913, 5.043, 11.783], [6.468, 7.841, 18.986], [1.843, 5.021, 14.749], [9.622, 4.55, 10.497], [1.082, 1.515, 14.054], [1.59, 1.597, 15.462], [4.302, 3.991, 15.459], [3.36, 10.435, 11.134], [9.266, 6.595, 11.467], [8.662, 3.759, 16.615], [0.095, 7.368, 15.703], [4.283, 2.469, 14.91], [5.142, 7.128, 15.831], [7.828, 7.936, 14.448], [6.575, 6.89, 14.191], [4.626, 8.869, 14.619], [1.784, 8.368, 13.867]]}, "structure_after_r2SCAN": {"cell_angstrom": [10.5, 10.5, 28.0], "elements": "O Si Si Si O O O Si O O O O O O O Si O O Si Si O O Si O O Si O O Si O Si O Si O Si O O O Si O O O O O Si Si O O O Si O O O O Si O O Si O O O O O Si O Si O Si Si Si O O O O Hf O O O Hf Hf O Hf O Hf Hf O O Hf O O O O Hf O O O O Hf Hf O O O Hf O O Hf O O O O Hf O Hf Hf O O Hf Hf Hf O O O O O O O O O Hf O O Hf Hf Hf Hf O O O O Hf O O O O O O Be O Be O O Be Be O Be Be O Be Be O", "tags": "0001010110010101001110110111000101111000000100001001010101111010110001011212121111122222121211121222222211212221121212112122121111212212112221111111111111111111", "positions_angstrom": [[7.743, 0.365, 5.779], [9.655, 6.299, 8.398], [7.18, 1.645, 6.654], [1.358, 7.872, 12.276], [1.966, 5.513, 5.981], [2.323, 3.427, 9.82], [10.245, 7.582, 7.613], [2.28, 9.32, 10.537], [5.266, 2.071, 14.319], [6.762, 8.245, 5.585], [7.498, 1.3, 8.232], [10.134, 3.336, 9.922], [8.402, 5.485, 7.747], [7.554, 10.052, 12.818], [0.429, 5.288, 8.319], [7.707, 4.828, 12.989], [3.124, 0.401, 7.006], [3.268, 7.054, 7.743], [6.78, 2.486, 14.416], [1.479, 2.172, 12.706], [6.373, 5.825, 12.882], [9.973, 4.476, 6.028], [8.456, 8.842, 13.345], [5.429, 0.712, 11.874], [5.882, 6.712, 7.572], [0.381, 8.694, 14.992], [0.805, 8.997, 11.219], [7.262, 10.084, 10.303], [1.796, 0.036, 7.875], [5.55, 1.588, 6.455], [4.544, 6.226, 8.33], [0.842, 6.34, 12.3], [3.195, 3.532, 8.422], [9.461, 6.308, 9.973], [1.782, 5.175, 13.053], [5.663, 8.518, 11.698], [3.283, 5.547, 12.621], [1.057, 1.199, 8.77], [6.973, 10.341, 8.781], [4.412, 6.795, 5.445], [4.245, 4.676, 7.948], [9.366, 8.758, 5.593], [4.045, 2.17, 8.531], [6.27, 6.314, 15.742], [7.913, 9.271, 6.174], [8.308, 4.665, 6.35], [7.144, 5.593, 5.546], [2.264, 9.379, 8.921], [0.983, 1.583, 11.296], [2.872, 6.86, 6.166], [5.365, 10.351, 8.423], [4.718, 6.352, 9.933], [7.734, 9.245, 7.822], [2.854, 7.944, 11.435], [6.051, 6.814, 5.96], [3.121, 1.933, 12.894], [7.751, 3.126, 6.324], [6.415, 9.942, 11.675], [7.591, 1.313, 15.195], [7.008, 3.744, 15.556], [9.002, 7.835, 12.238], [1.903, 3.441, 7.41], [8.58, 5.378, 14.219], [0.908, 4.65, 6.887], [1.252, 3.768, 12.507], [3.929, 0.552, 12.483], [0.64, 10.018, 6.904], [0.274, 8.526, 6.413], [4.538, 0.976, 7.573], [0.971, 2.434, 9.892], [1.712, 7.989, 5.775], [7.364, 3.239, 13.1], [9.024, 5.048, 16.823], [1.612, 5.886, 20.612], [3.33, 5.868, 18.519], [9.585, 2.39, 20.405], [9.644, 9.46, 14.276], [1.612, 9.386, 20.614], [3.934, 2.005, 18.309], [-0.332, 5.955, 18.211], [3.887, 10.045, 13.709], [5.4, 4.519, 16.6], [6.692, 9.579, 17.092], [3.078, 9.385, 22.012], [5.742, 0.642, 20.91], [6.858, 2.393, 20.613], [4.33, 5.891, 20.428], [5.742, 7.64, 20.91], [4.381, 8.68, 16.111], [4.373, 0.639, 22.385], [1.05, 9.55, 16.215], [7.188, 4.142, 22.429], [7.85, 8.984, 18.596], [5.318, 4.529, 18.625], [5.349, 2.36, 17.035], [6.855, 9.391, 20.615], [2.728, 2.008, 15.826], [3.078, 2.384, 22.012], [8.335, 2.39, 21.993], [9.627, 7.64, 22.36], [7.187, 0.643, 22.428], [9.583, 5.889, 20.405], [3.077, 5.885, 22.01], [4.33, 9.39, 20.429], [8.168, 2.753, 17.592], [9.955, 2.16, 18.238], [1.93, 7.634, 22.428], [0.456, 2.555, 16.535], [1.93, 4.135, 22.428], [4.373, 7.636, 22.385], [0.498, 0.635, 20.893], [1.514, 5.704, 17.48], [7.019, 1.102, 17.071], [0.498, 4.135, 20.89], [2.938, 3.746, 18.117], [1.93, 0.634, 22.433], [1.994, 4.04, 16.212], [8.335, 5.889, 21.992], [8.384, 6.666, 15.692], [8.578, 7.391, 17.76], [9.628, 4.137, 22.361], [5.6, 0.599, 18.806], [9.625, 0.64, 22.36], [4.373, 4.138, 22.386], [0.444, 7.784, 18.826], [4.331, 2.392, 20.429], [4.084, 6.136, 16.776], [3.1, 7.957, 18.488], [1.548, 9.364, 18.118], [0.074, 4.041, 18.858], [1.613, 2.384, 20.614], [4.73, 9.215, 17.998], [0.497, 7.636, 20.89], [8.334, 9.389, 21.993], [4.668, 6.778, 11.866], [6.857, 5.89, 20.613], [3.178, 0.142, 18.073], [8.593, 0.364, 18.202], [7.188, 7.64, 22.427], [5.742, 4.141, 20.911], [9.583, 9.39, 20.405], [4.753, 7.451, 14.085], [0.635, 0.572, 18.805], [8.63, 5.048, 11.68], [6.002, 7.896, 18.875], [1.513, 5.111, 14.65], [9.514, 4.567, 10.468], [0.789, 1.585, 14.017], [1.262, 1.628, 15.436], [3.914, 4.022, 15.386], [3.125, 10.509, 11.151], [9.082, 6.595, 11.427], [8.25, 3.797, 16.489], [-0.247, 7.362, 15.656], [3.91, 2.495, 14.838], [4.767, 7.15, 15.74], [7.489, 7.949, 14.345], [6.241, 6.911, 14.126], [4.286, 8.898, 14.542], [1.475, 8.367, 13.816]]}, "run_times": ["melt and quench of 2 cells with the learned potential PET-MAD, 64 runs (160 atoms): 2,552 to 5,423 s each on 4 vCPUs (AMD EPYC, Intel Xeon).", "r²SCAN relaxation, 127 runs (160 atoms): 100 to 763 s each on 16 vCPUs (AMD EPYC, Intel Xeon).", "HSE06 single point, 4 runs (160 atoms): 381 to 795 s each on 16 vCPUs (AMD EPYC, Intel Xeon)."]}